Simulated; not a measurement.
{"material": "amorphous Zn₀.₆Al₀.₄O₀.₇₃N₀.₃₁ on 4H-SiC", "family": "amorphous insulators on GaN and silicon carbide", "design": {"channel": "4H-SiC", "host": "Zn", "guest": "Al", "share": 0.4, "nitrogen": 0.3}, "what": "one periodic stack of amorphous Zn₀.₆Al₀.₄O₀.₇₃N₀.₃₁ and 4H-SiC(0001), with two interfaces", "formula": "Al26Zn39C120H24N24O54Si120", "method": "Quenched from the melt with the learned potential PET-MAD, and partly relaxed in r²SCAN with the channel's inner planes held. The barriers use this stack's line-up, HSE06 edges for the channel, and dielectric-dependent PBE0 edges for the vibrating glass. The channel is two mirrored halves, whose backs are capped with hydrogen and face each other across a gap.", "check_against_measurements": {"summary": "Barriers for holes were compared with 18 photoemission values from three groups, mostly of simple oxides on GaN. A change of insulator within one group's values was 0.63 eV off, against 1.03 eV for predicting no change, but among the metal oxides alone it was hardly better than predicting no change. Barriers for electrons failed the same check (1.6 eV off, no better than no change), and oxynitrides, the interface's own dipole and the other properties are unchecked.", "properties": {"barrier for holes": {"bar": "missed, with an error in a change of 0.63 eV, where 0.5 was allowed and predicting no change gives 1.03", "least_change_taken_as_resolved": "0.65 eV"}}, "failed": {"barrier for electrons": "an error in a change of 1.63 eV, against a bar of 0.50 and 1.60 for predicting no change"}}, "known_limit": "Against 12 measured cases on GaN and SiC, ten of this method's conduction edges were within about 0.8 eV, as often high as low. MgO's was about 3 eV too low, and that of an oxide of Al and Ti 1.5 eV too high. So a change in the barrier for electrons between insulators was no better than predicting none.", "caveats": ["By our own rule, a cell is partly crystallised if its cations' strongest Bragg peak is over half a perfect crystal's. Glassy ones have 0.15 to 0.4 of it, and some lie between.", "The hybrid's gaps of these glasses can miss those of real films by about 2 eV either way. Silica's is 9.9 eV against a measured 8.9 (Afanas'ev and Stesmans, 2000), and MgO's barriers on GaN are 2.3 eV for holes and 0.1 for electrons, against a measured 1.2 and 2.8 (Supardan and colleagues, 2019)."], "quench_ps": 13.8, "partly_crystallised": false, "strongest_bragg_peak_of_the_cations": 0.241, "barriers_ev": {"electrons": -0.899, "holes": 1.379}, "r2scan_gap_at_one_k_point_ev": 0.03, "largest_force_left_ev_angstrom": 0.029, "structure_from_learned_potential": {"lattice_angstrom": [[9.228, 5.328, 0.0], [-9.228, 5.328, 0.0], [0.0, 0.0, 48.444]], "sites_fractional": [["Si", 0.9997, 0.5041, 0.5637], ["Si", 0.1733, 0.8414, 0.5679], ["Si", 0.9998, 0.0058, 0.5657], ["Si", 0.171, 0.3408, 0.567], ["Si", 0.3306, 0.6708, 0.5655], ["Si", 0.3304, 0.17, 0.5658], ["Si", 0.4985, 0.5053, 0.5668], ["Si", 0.6658, 0.836, 0.565], ["Si", 0.4977, 0.0048, 0.5653], ["Si", 0.6642, 0.3372, 0.5679], ["Si", 0.8353, 0.6721, 0.5677], ["Si", 0.8333, 0.1724, 0.5656], ["C", 0.166, 0.6722, 0.5524], ["C", 0.3336, 0.005, 0.5522], ["C", 0.165, 0.1704, 0.5524], ["C", 0.334, 0.5054, 0.5525], ["C", 0.4997, 0.8369, 0.5526], ["C", 0.4988, 0.3377, 0.5536], ["C", 0.6674, 0.6698, 0.5533], ["C", 0.8326, 0.0035, 0.5528], ["C", 0.6663, 0.1703, 0.5528], ["C", 0.8314, 0.5039, 0.5529], ["C", 0.0029, 0.839, 0.554], ["C", 0.0014, 0.3365, 0.5524], ["Si", 0.1666, 0.668, 0.5138], ["Si", 0.333, 0.0007, 0.5139], ["Si", 0.1663, 0.1672, 0.514], ["Si", 0.3332, 0.5006, 0.514], ["Si", 0.4999, 0.8338, 0.5138], ["Si", 0.5, 0.3341, 0.5145], ["Si", 0.6667, 0.6667, 0.5142], ["Si", 0.8333, 0.0007, 0.5138], ["Si", 0.6666, 0.1676, 0.5141], ["Si", 0.8323, 0.5006, 0.5142], ["Si", 0.001, 0.8344, 0.5146], ["Si", 0.0004, 0.3335, 0.5138], ["C", 0.1667, 0.5, 0.5008], ["C", 0.3333, 0.8333, 0.5008], ["C", 0.1667, 1.0, 0.5008], ["C", 0.3333, 0.3333, 0.5008], ["C", 0.5, 0.6667, 0.5008], ["C", 0.5, 0.1667, 0.5008], ["C", 0.6667, 0.5, 0.5008], ["C", 0.8333, 0.8333, 0.5008], ["C", 0.6667, 1.0, 0.5008], ["C", 0.8333, 0.3333, 0.5008], ["C", 0.0, 0.6667, 0.5008], ["C", 0.0, 0.1667, 0.5008], ["Si", 0.1667, 0.5, 0.4617], ["Si", 0.3333, 0.8333, 0.4617], ["Si", 0.1667, 1.0, 0.4617], ["Si", 0.3333, 0.3333, 0.4617], ["Si", 0.5, 0.6667, 0.4617], ["Si", 0.5, 0.1667, 0.4617], ["Si", 0.6667, 0.5, 0.4617], ["Si", 0.8333, 0.8333, 0.4617], ["Si", 0.6667, 1.0, 0.4617], ["Si", 0.8333, 0.3333, 0.4617], ["Si", 0.0, 0.6667, 0.4617], ["Si", 0.0, 0.1667, 0.4617], ["C", 0.1667, 0.6667, 0.4487], ["C", 0.3333, 0.0, 0.4487], ["C", 0.1667, 0.1667, 0.4487], ["C", 0.3333, 0.5, 0.4487], ["C", 0.5, 0.8333, 0.4487], ["C", 0.5, 0.3333, 0.4487], ["C", 0.6667, 0.6667, 0.4487], ["C", 0.8333, 0.0, 0.4487], ["C", 0.6667, 0.1667, 0.4487], ["C", 0.8333, 0.5, 0.4487], ["C", 0.0, 0.8333, 0.4487], ["C", 0.0, 0.3333, 0.4487], ["Si", 0.1667, 0.6667, 0.4098], ["Si", 0.3333, 0.0, 0.4098], ["Si", 0.1667, 0.1667, 0.4098], ["Si", 0.3333, 0.5, 0.4098], ["Si", 0.5, 0.8333, 0.4098], ["Si", 0.5, 0.3333, 0.4098], ["Si", 0.6667, 0.6667, 0.4098], ["Si", 0.8333, 0.0, 0.4098], ["Si", 0.6667, 0.1667, 0.4098], ["Si", 0.8333, 0.5, 0.4098], ["Si", 0.0, 0.8333, 0.4098], ["Si", 0.0, 0.3333, 0.4098], ["C", 1.0, 0.5, 0.3969], ["C", 0.1667, 0.8333, 0.3969], ["C", 0.0, 0.0, 0.3969], ["C", 0.1667, 0.3333, 0.3969], ["C", 0.3333, 0.6667, 0.3969], ["C", 0.3333, 0.1667, 0.3969], ["C", 0.5, 0.5, 0.3969], ["C", 0.6667, 0.8333, 0.3969], ["C", 0.5, 1.0, 0.3969], ["C", 0.6667, 0.3333, 0.3969], ["C", 0.8333, 0.6667, 0.3969], ["C", 0.8333, 0.1667, 0.3969], ["Si", 1.0, 0.5, 0.3578], ["Si", 0.1667, 0.8333, 0.3578], ["Si", 0.0, 0.0, 0.3578], ["Si", 0.1667, 0.3333, 0.3578], ["Si", 0.3333, 0.6667, 0.3578], ["Si", 0.3333, 0.1667, 0.3578], ["Si", 0.5, 0.5, 0.3578], ["Si", 0.6667, 0.8333, 0.3578], ["Si", 0.5, 1.0, 0.3578], ["Si", 0.6667, 0.3333, 0.3578], ["Si", 0.8333, 0.6667, 0.3578], ["Si", 0.8333, 0.1667, 0.3578], ["C", 0.1667, 0.6667, 0.3448], ["C", 0.3333, 0.0, 0.3448], ["C", 0.1667, 0.1667, 0.3448], ["C", 0.3333, 0.5, 0.3448], ["C", 0.5, 0.8333, 0.3448], ["C", 0.5, 0.3333, 0.3448], ["C", 0.6667, 0.6667, 0.3448], ["C", 0.8333, 0.0, 0.3448], ["C", 0.6667, 0.1667, 0.3448], ["C", 0.8333, 0.5, 0.3448], ["C", 0.0, 0.8333, 0.3448], ["C", 0.0, 0.3333, 0.3448], ["H", 0.1667, 0.6667, 0.3227], ["H", 0.3333, 0.0, 0.3227], ["H", 0.1667, 0.1667, 0.3227], ["H", 0.3333, 0.5, 0.3227], ["H", 0.5, 0.8333, 0.3227], ["H", 0.5, 0.3333, 0.3227], ["H", 0.6667, 0.6667, 0.3227], ["H", 0.8333, 0.0, 0.3227], ["H", 0.6667, 0.1667, 0.3227], ["H", 0.8333, 0.5, 0.3227], ["H", 0.0, 0.8333, 0.3227], ["H", 0.0, 0.3333, 0.3227], ["Si", 0.0054, 0.5022, 0.9996], ["Si", 0.1633, 0.8308, 0.9976], ["Si", 0.0009, 0.006, 0.9999], ["Si", 0.165, 0.3368, 0.0011], ["Si", 0.3366, 0.6701, 0.0008], ["Si", 0.3317, 0.1726, 0.9976], ["Si", 0.5042, 0.5005, 0.0005], ["Si", 0.6672, 0.8357, 0.0017], ["Si", 0.497, 0.0008, 0.9995], ["Si", 0.6616, 0.3273, 0.9996], ["Si", 0.8365, 0.6701, 0.0006], ["Si", 0.8316, 0.1675, 1.0], ["C", 0.1696, 0.6693, 0.013], ["C", 0.3301, 0.0016, 0.0109], ["C", 0.166, 0.1699, 0.013], ["C", 0.3363, 0.5028, 0.0128], ["C", 0.5003, 0.8359, 0.0133], ["C", 0.4995, 0.3339, 0.0135], ["C", 0.6685, 0.6684, 0.0131], ["C", 0.8333, 0.0015, 0.0135], ["C", 0.6645, 0.1639, 0.0129], ["C", 0.8345, 0.5001, 0.0116], ["C", 0.0014, 0.8377, 0.0123], ["C", 0.9981, 0.3346, 0.0135], ["Si", 0.1673, 0.6674, 0.0519], ["Si", 0.3325, 0.0005, 0.0509], ["Si", 0.1667, 0.167, 0.0518], ["Si", 0.3338, 0.5002, 0.052], ["Si", 0.4997, 0.834, 0.0523], ["Si", 0.4995, 0.333, 0.0519], ["Si", 0.667, 0.6666, 0.0522], ["Si", 0.8337, 0.0005, 0.0522], ["Si", 0.666, 0.1661, 0.0518], ["Si", 0.8335, 0.4998, 0.0514], ["Si", 0.0007, 0.8345, 0.0516], ["Si", 0.9994, 0.3335, 0.0521], ["C", 0.1667, 0.5, 0.0649], ["C", 0.3333, 0.8333, 0.0649], ["C", 0.1667, 1.0, 0.0649], ["C", 0.3333, 0.3333, 0.0649], ["C", 0.5, 0.6667, 0.0649], ["C", 0.5, 0.1667, 0.0649], ["C", 0.6667, 0.5, 0.0649], ["C", 0.8333, 0.8333, 0.0649], ["C", 0.6667, 1.0, 0.0649], ["C", 0.8333, 0.3333, 0.0649], ["C", 0.0, 0.6667, 0.0649], ["C", 0.0, 0.1667, 0.0649], ["Si", 0.1667, 0.5, 0.1039], ["Si", 0.3333, 0.8333, 0.1039], ["Si", 0.1667, 1.0, 0.1039], ["Si", 0.3333, 0.3333, 0.1039], ["Si", 0.5, 0.6667, 0.1039], ["Si", 0.5, 0.1667, 0.1039], ["Si", 0.6667, 0.5, 0.1039], ["Si", 0.8333, 0.8333, 0.1039], ["Si", 0.6667, 1.0, 0.1039], ["Si", 0.8333, 0.3333, 0.1039], ["Si", 0.0, 0.6667, 0.1039], ["Si", 0.0, 0.1667, 0.1039], ["C", 0.1667, 0.6667, 0.117], ["C", 0.3333, 0.0, 0.117], ["C", 0.1667, 0.1667, 0.117], ["C", 0.3333, 0.5, 0.117], ["C", 0.5, 0.8333, 0.117], ["C", 0.5, 0.3333, 0.117], ["C", 0.6667, 0.6667, 0.117], ["C", 0.8333, 0.0, 0.117], ["C", 0.6667, 0.1667, 0.117], ["C", 0.8333, 0.5, 0.117], ["C", 0.0, 0.8333, 0.117], ["C", 0.0, 0.3333, 0.117], ["Si", 0.1667, 0.6667, 0.1559], ["Si", 0.3333, 0.0, 0.1559], ["Si", 0.1667, 0.1667, 0.1559], ["Si", 0.3333, 0.5, 0.1559], ["Si", 0.5, 0.8333, 0.1559], ["Si", 0.5, 0.3333, 0.1559], ["Si", 0.6667, 0.6667, 0.1559], ["Si", 0.8333, 0.0, 0.1559], ["Si", 0.6667, 0.1667, 0.1559], ["Si", 0.8333, 0.5, 0.1559], ["Si", 0.0, 0.8333, 0.1559], ["Si", 0.0, 0.3333, 0.1559], ["C", 1.0, 0.5, 0.1688], ["C", 0.1667, 0.8333, 0.1688], ["C", 0.0, 0.0, 0.1688], ["C", 0.1667, 0.3333, 0.1688], ["C", 0.3333, 0.6667, 0.1688], ["C", 0.3333, 0.1667, 0.1688], ["C", 0.5, 0.5, 0.1688], ["C", 0.6667, 0.8333, 0.1688], ["C", 0.5, 1.0, 0.1688], ["C", 0.6667, 0.3333, 0.1688], ["C", 0.8333, 0.6667, 0.1688], ["C", 0.8333, 0.1667, 0.1688], ["Si", 1.0, 0.5, 0.2079], ["Si", 0.1667, 0.8333, 0.2079], ["Si", 0.0, 0.0, 0.2079], ["Si", 0.1667, 0.3333, 0.2079], ["Si", 0.3333, 0.6667, 0.2079], ["Si", 0.3333, 0.1667, 0.2079], ["Si", 0.5, 0.5, 0.2079], ["Si", 0.6667, 0.8333, 0.2079], ["Si", 0.5, 1.0, 0.2079], ["Si", 0.6667, 0.3333, 0.2079], ["Si", 0.8333, 0.6667, 0.2079], ["Si", 0.8333, 0.1667, 0.2079], ["C", 0.1667, 0.6667, 0.2209], ["C", 0.3333, 0.0, 0.2209], ["C", 0.1667, 0.1667, 0.2209], ["C", 0.3333, 0.5, 0.2209], ["C", 0.5, 0.8333, 0.2209], ["C", 0.5, 0.3333, 0.2209], ["C", 0.6667, 0.6667, 0.2209], ["C", 0.8333, 0.0, 0.2209], ["C", 0.6667, 0.1667, 0.2209], ["C", 0.8333, 0.5, 0.2209], ["C", 0.0, 0.8333, 0.2209], ["C", 0.0, 0.3333, 0.2209], ["H", 0.1667, 0.6667, 0.243], ["H", 0.3333, 0.0, 0.243], ["H", 0.1667, 0.1667, 0.243], ["H", 0.3333, 0.5, 0.243], ["H", 0.5, 0.8333, 0.243], ["H", 0.5, 0.3333, 0.243], ["H", 0.6667, 0.6667, 0.243], ["H", 0.8333, 0.0, 0.243], ["H", 0.6667, 0.1667, 0.243], ["H", 0.8333, 0.5, 0.243], ["H", 0.0, 0.8333, 0.243], ["H", 0.0, 0.3333, 0.243], ["O", 0.8995, 0.398, 0.6477], ["Zn", 0.5738, 0.4652, 0.6699], ["Zn", 0.685, 0.4831, 0.9502], ["Al", 0.9269, 0.8019, 0.8926], ["N", 0.1231, 0.0388, 0.7461], ["O", 0.814, 0.8494, 0.9107], ["N", 0.9671, 0.1892, 0.913], ["O", 0.3892, 0.6709, 0.7978], ["Al", 0.1955, 0.5328, 0.7254], ["Al", 0.0105, 0.1891, 0.6155], ["O", 0.9931, 0.4975, 0.5976], ["N", 0.056, 0.9534, 0.8705], ["N", 0.09, 0.1285, 0.8184], ["O", 0.8438, 0.3726, 0.7008], ["Zn", 0.4206, 0.048, 0.8225], ["Al", 0.337, 0.4166, 0.624], ["N", 0.9269, 0.8218, 0.8087], ["O", 0.2271, 0.7617, 0.6531], ["N", 0.165, 0.3453, 0.9654], ["Zn", 0.4887, 0.712, 0.6208], ["N", 0.1847, 0.3977, 0.7523], ["O", 0.645, 0.3075, 0.9667], ["Zn", 0.6708, 0.0244, 0.6171], ["O", 0.6065, 0.2946, 0.7891], ["Zn", 0.3484, 0.4815, 0.7783], ["Zn", 0.1341, 0.8254, 0.6821], ["Al", 0.0231, 0.6507, 0.9425], ["N", 0.7616, 0.7966, 0.7453], ["O", 0.6583, 0.8343, 0.9674], ["Al", 0.5621, 0.4205, 0.8035], ["N", 0.5654, 0.0076, 0.8077], ["N", 0.983, 0.5009, 0.8741], ["Al", 0.9018, 0.537, 0.7208], ["O", 0.799, 0.6272, 0.8792], ["Zn", 0.1047, 0.2061, 0.7317], ["O", 0.2087, 0.3005, 0.8661], ["Al", 0.2464, 0.9895, 0.8743], ["N", 0.3902, 0.083, 0.9024], ["O", 0.4722, 0.1928, 0.7393], ["O", 0.989, 0.0195, 0.9654], ["O", 0.4892, 0.9817, 0.9651], ["Zn", 0.7812, 0.4436, 0.6685], ["O", 0.1212, 0.9914, 0.6592], ["N", 0.327, 0.1912, 0.963], ["Zn", 0.778, 0.1685, 0.7187], ["N", 0.9552, 0.7146, 0.7038], ["Al", 0.5133, 0.8413, 0.9503], ["Zn", 0.7733, 0.7406, 0.7826], ["O", 0.3733, 0.5649, 0.6468], ["Zn", 0.3654, 0.4651, 0.8858], ["O", 0.8382, 0.6756, 0.9663], ["Zn", 0.4085, 0.1039, 0.9417], ["O", 0.9941, 0.0185, 0.6007], ["O", 0.6665, 0.8405, 0.5993], ["O", 0.5742, 0.5483, 0.7786], ["N", 0.7714, 0.2307, 0.7568], ["Al", 0.8394, 0.3511, 0.6142], ["Zn", 0.957, 0.8619, 0.7309], ["Al", 0.0003, 0.1854, 0.9509], ["O", 0.4938, 0.0026, 0.599], ["O", 0.5159, 0.4024, 0.8864], ["Zn", 0.634, 0.7968, 0.8866], ["N", 0.843, 0.1827, 0.6017], ["Zn", 0.0862, 0.0496, 0.783], ["Zn", 0.9786, 0.3183, 0.6758], ["Zn", 0.4971, 0.2552, 0.6233], ["Zn", 0.9965, 0.2342, 0.8179], ["Al", 0.6289, 0.541, 0.8623], ["Al", 0.3371, 0.3584, 0.9509], ["Al", 0.4151, 0.8843, 0.7196], ["Al", 0.9591, 0.9513, 0.8372], ["O", 0.5173, 0.5339, 0.7022], ["O", 0.3197, 0.1654, 0.5991], ["N", 0.7812, 0.8447, 0.6611], ["Al", 0.2995, 0.1404, 0.6658], ["O", 0.0358, 0.5166, 0.9659], ["O", 0.0436, 0.7592, 0.9107], ["N", 0.1747, 0.3381, 0.6019], ["N", 0.1946, 0.8513, 0.603], ["O", 0.805, 0.9527, 0.8523], ["O", 0.05, 0.5494, 0.7391], ["Al", 0.6415, 0.3058, 0.7516], ["O", 0.8418, 0.6864, 0.6008], ["O", 0.6007, 0.9665, 0.7066], ["O", 0.3838, 0.3794, 0.814], ["N", 0.6711, 0.3346, 0.6026], ["O", 0.9391, 0.1431, 0.706], ["N", 0.5722, 0.892, 0.9141], ["Al", 0.2982, 0.0947, 0.7272], ["Al", 0.5008, 0.2352, 0.8787], ["Al", 0.699, 0.1895, 0.7925], ["O", 0.2759, 0.8692, 0.7998], ["O", 0.8429, 0.1671, 0.9664], ["O", 0.2966, 0.9454, 0.7099], ["Al", 0.1232, 0.6733, 0.8898], ["Zn", 0.8298, 0.3946, 0.8432], ["O", 0.2602, 0.8253, 0.8726], ["Zn", 0.8045, 0.8028, 0.6236], ["O", 0.3531, 0.677, 0.9653], ["Zn", 0.8089, 0.7069, 0.6805], ["N", 0.5215, 0.6338, 0.8637], ["O", 0.1703, 0.4438, 0.6926], ["Zn", 0.6483, 0.8809, 0.7409], ["O", 0.0078, 0.1915, 0.6507], ["Zn", 0.0885, 0.8106, 0.8029], ["O", 0.1404, 0.8045, 0.9646], ["Zn", 0.6301, 0.5897, 0.7351], ["O", 0.2738, 0.1919, 0.6997], ["O", 0.1597, 0.6111, 0.9211], ["Zn", 0.1497, 0.9891, 0.6185], ["O", 0.3147, 0.4622, 0.924], ["N", 0.3642, 0.1403, 0.8488], ["Zn", 0.1296, 0.6587, 0.6184], ["Zn", 0.2836, 0.6358, 0.6713], ["Zn", 0.6356, 0.8855, 0.6738], ["N", 0.8407, 0.2584, 0.8194], ["Zn", 0.9569, 0.0276, 0.6735], ["O", 0.6924, 0.3044, 0.8783], ["Al", 0.3672, 0.9155, 0.629], ["O", 0.5221, 0.8929, 0.6428], ["O", 0.6729, 0.475, 0.833], ["O", 0.3991, 0.0723, 0.648], ["Al", 0.4213, 0.8457, 0.7887], ["Zn", 0.7107, 0.0267, 0.8323], ["O", 0.7416, 0.4858, 0.7401], ["N", 0.3903, 0.3247, 0.6505], ["Zn", 0.829, 0.8368, 0.9492], ["O", 0.3286, 0.7003, 0.7108], ["Al", 0.8176, 0.4775, 0.8927], ["Al", 0.2672, 0.2388, 0.8367], ["Zn", 0.7677, 0.0467, 0.9145], ["Zn", 0.4384, 0.9339, 0.898], ["Zn", 0.9976, 0.3543, 0.8928], ["Al", 0.2075, 0.5206, 0.9458], ["O", 0.4696, 0.8768, 0.7539], ["O", 0.4882, 0.5136, 0.6004], ["O", 0.8439, 0.5087, 0.9276], ["O", 0.5078, 0.4969, 0.966], ["Zn", 0.0623, 0.1267, 0.8863], ["Zn", 0.9809, 0.3586, 0.7594], ["Zn", 0.4516, 0.6485, 0.8307], ["Zn", 0.3257, 0.3963, 0.687], ["O", 0.322, 0.6783, 0.5988]]}, "structure_after_r2scan": {"lattice_angstrom": [[9.228, 5.328, 0.0], [-9.228, 5.328, 0.0], [0.0, 0.0, 48.444]], "sites_fractional": [["Si", 0.9998, 0.5008, 0.5638], ["Si", 0.1733, 0.8372, 0.5679], ["Si", 0.9997, 0.0019, 0.5656], ["Si", 0.171, 0.3372, 0.5672], ["Si", 0.3312, 0.6679, 0.5656], ["Si", 0.3304, 0.166, 0.5658], ["Si", 0.4988, 0.5016, 0.5665], ["Si", 0.6666, 0.8325, 0.5649], ["Si", 0.4979, 0.0008, 0.5654], ["Si", 0.6651, 0.3351, 0.5673], ["Si", 0.8351, 0.6684, 0.5672], ["Si", 0.834, 0.169, 0.5656], ["C", 0.1659, 0.6683, 0.5526], ["C", 0.3336, 0.0014, 0.5524], ["C", 0.1651, 0.1671, 0.5526], ["C", 0.3337, 0.5021, 0.5528], ["C", 0.4998, 0.8337, 0.5527], ["C", 0.4985, 0.3341, 0.5536], ["C", 0.667, 0.6661, 0.5532], ["C", 0.8327, 0.0004, 0.5528], ["C", 0.6661, 0.1666, 0.5529], ["C", 0.8317, 0.5007, 0.5528], ["C", 0.0027, 0.8354, 0.5541], ["C", 0.0015, 0.3336, 0.5525], ["Si", 0.1667, 0.6675, 0.5138], ["Si", 0.3331, 0.0002, 0.5138], ["Si", 0.1665, 0.167, 0.5139], ["Si", 0.3332, 0.5002, 0.514], ["Si", 0.4999, 0.8333, 0.5138], ["Si", 0.5001, 0.3336, 0.5143], ["Si", 0.6667, 0.6662, 0.5141], ["Si", 0.8334, 0.0004, 0.5137], ["Si", 0.6666, 0.1673, 0.5139], ["Si", 0.8325, 0.5001, 0.514], ["Si", 0.0012, 0.834, 0.5145], ["Si", 0.0007, 0.3332, 0.5138], ["C", 0.1667, 0.5, 0.5008], ["C", 0.3333, 0.8333, 0.5008], ["C", 0.1667, 1.0, 0.5008], ["C", 0.3333, 0.3333, 0.5008], ["C", 0.5, 0.6667, 0.5008], ["C", 0.5, 0.1667, 0.5008], ["C", 0.6667, 0.5, 0.5008], ["C", 0.8333, 0.8333, 0.5008], ["C", 0.6667, 1.0, 0.5008], ["C", 0.8333, 0.3333, 0.5008], ["C", 0.0, 0.6667, 0.5008], ["C", 0.0, 0.1667, 0.5008], ["Si", 0.1667, 0.5, 0.4617], ["Si", 0.3333, 0.8333, 0.4617], ["Si", 0.1667, 1.0, 0.4617], ["Si", 0.3333, 0.3333, 0.4617], ["Si", 0.5, 0.6667, 0.4617], ["Si", 0.5, 0.1667, 0.4617], ["Si", 0.6667, 0.5, 0.4617], ["Si", 0.8333, 0.8333, 0.4617], ["Si", 0.6667, 1.0, 0.4617], ["Si", 0.8333, 0.3333, 0.4617], ["Si", 0.0, 0.6667, 0.4617], ["Si", 0.0, 0.1667, 0.4617], ["C", 0.1667, 0.6667, 0.4487], ["C", 0.3333, 0.0, 0.4487], ["C", 0.1667, 0.1667, 0.4487], ["C", 0.3333, 0.5, 0.4487], ["C", 0.5, 0.8333, 0.4487], ["C", 0.5, 0.3333, 0.4487], ["C", 0.6667, 0.6667, 0.4487], ["C", 0.8333, 0.0, 0.4487], ["C", 0.6667, 0.1667, 0.4487], ["C", 0.8333, 0.5, 0.4487], ["C", 0.0, 0.8333, 0.4487], ["C", 0.0, 0.3333, 0.4487], ["Si", 0.1667, 0.6667, 0.4098], ["Si", 0.3333, 0.0, 0.4098], ["Si", 0.1667, 0.1667, 0.4098], ["Si", 0.3333, 0.5, 0.4098], ["Si", 0.5, 0.8333, 0.4098], ["Si", 0.5, 0.3333, 0.4098], ["Si", 0.6667, 0.6667, 0.4098], ["Si", 0.8333, 0.0, 0.4098], ["Si", 0.6667, 0.1667, 0.4098], ["Si", 0.8333, 0.5, 0.4098], ["Si", 0.0, 0.8333, 0.4098], ["Si", 0.0, 0.3333, 0.4098], ["C", 1.0, 0.5, 0.3969], ["C", 0.1667, 0.8333, 0.3969], ["C", 0.0, 0.0, 0.3969], ["C", 0.1667, 0.3333, 0.3969], ["C", 0.3333, 0.6667, 0.3969], ["C", 0.3333, 0.1667, 0.3969], ["C", 0.5, 0.5, 0.3969], ["C", 0.6667, 0.8333, 0.3969], ["C", 0.5, 1.0, 0.3969], ["C", 0.6667, 0.3333, 0.3969], ["C", 0.8333, 0.6667, 0.3969], ["C", 0.8333, 0.1667, 0.3969], ["Si", 1.0, 0.5, 0.3578], ["Si", 0.1667, 0.8333, 0.3578], ["Si", 0.0, 0.0, 0.3578], ["Si", 0.1667, 0.3333, 0.3578], ["Si", 0.3333, 0.6667, 0.3578], ["Si", 0.3333, 0.1667, 0.3578], ["Si", 0.5, 0.5, 0.3578], ["Si", 0.6667, 0.8333, 0.3578], ["Si", 0.5, 1.0, 0.3578], ["Si", 0.6667, 0.3333, 0.3578], ["Si", 0.8333, 0.6667, 0.3578], ["Si", 0.8333, 0.1667, 0.3578], ["C", 0.1667, 0.6667, 0.3448], ["C", 0.3333, 0.0, 0.3448], ["C", 0.1667, 0.1667, 0.3448], ["C", 0.3333, 0.5, 0.3448], ["C", 0.5, 0.8333, 0.3448], ["C", 0.5, 0.3333, 0.3448], ["C", 0.6667, 0.6667, 0.3448], ["C", 0.8333, 0.0, 0.3448], ["C", 0.6667, 0.1667, 0.3448], ["C", 0.8333, 0.5, 0.3448], ["C", 0.0, 0.8333, 0.3448], ["C", 0.0, 0.3333, 0.3448], ["H", 0.1667, 0.6667, 0.3227], ["H", 0.3333, 0.0, 0.3227], ["H", 0.1667, 0.1667, 0.3227], ["H", 0.3333, 0.5, 0.3227], ["H", 0.5, 0.8333, 0.3227], ["H", 0.5, 0.3333, 0.3227], ["H", 0.6667, 0.6667, 0.3227], ["H", 0.8333, 0.0, 0.3227], ["H", 0.6667, 0.1667, 0.3227], ["H", 0.8333, 0.5, 0.3227], ["H", 0.0, 0.8333, 0.3227], ["H", 0.0, 0.3333, 0.3227], ["Si", 0.0053, 0.4995, 0.9998], ["Si", 0.1626, 0.8275, 0.9976], ["Si", 0.0002, 0.0023, 0.0002], ["Si", 0.1645, 0.3333, 0.001], ["Si", 0.3358, 0.6666, 0.0009], ["Si", 0.3321, 0.1689, 0.9978], ["Si", 0.5033, 0.4979, 0.0005], ["Si", 0.6671, 0.8331, 0.0018], ["Si", 0.4971, 0.9978, 0.9994], ["Si", 0.6618, 0.3249, 0.9998], ["Si", 0.8353, 0.6668, 0.0007], ["Si", 0.8319, 0.1653, 0.9999], ["C", 0.1694, 0.6671, 0.013], ["C", 0.3301, 0.9986, 0.0108], ["C", 0.1659, 0.1668, 0.013], ["C", 0.3353, 0.4998, 0.0128], ["C", 0.4999, 0.8331, 0.0132], ["C", 0.4994, 0.3316, 0.0135], ["C", 0.6677, 0.6659, 0.0131], ["C", 0.8331, 0.9992, 0.0135], ["C", 0.6645, 0.1615, 0.0128], ["C", 0.8345, 0.4978, 0.0117], ["C", 0.001, 0.8347, 0.0123], ["C", 0.9982, 0.3322, 0.0135], ["Si", 0.1674, 0.6671, 0.0518], ["Si", 0.3324, 0.9999, 0.0509], ["Si", 0.1667, 0.1665, 0.0518], ["Si", 0.3336, 0.4997, 0.052], ["Si", 0.4997, 0.8335, 0.0522], ["Si", 0.4994, 0.3326, 0.0519], ["Si", 0.6668, 0.6661, 0.0522], ["Si", 0.8335, 0.0001, 0.0522], ["Si", 0.666, 0.1655, 0.0518], ["Si", 0.8335, 0.4993, 0.0514], ["Si", 0.0006, 0.834, 0.0516], ["Si", 0.9994, 0.3331, 0.0521], ["C", 0.1667, 0.5, 0.0649], ["C", 0.3333, 0.8333, 0.0649], ["C", 0.1667, 1.0, 0.0649], ["C", 0.3333, 0.3333, 0.0649], ["C", 0.5, 0.6667, 0.0649], ["C", 0.5, 0.1667, 0.0649], ["C", 0.6667, 0.5, 0.0649], ["C", 0.8333, 0.8333, 0.0649], ["C", 0.6667, 1.0, 0.0649], ["C", 0.8333, 0.3333, 0.0649], ["C", 0.0, 0.6667, 0.0649], ["C", 0.0, 0.1667, 0.0649], ["Si", 0.1667, 0.5, 0.1039], ["Si", 0.3333, 0.8333, 0.1039], ["Si", 0.1667, 1.0, 0.1039], ["Si", 0.3333, 0.3333, 0.1039], ["Si", 0.5, 0.6667, 0.1039], ["Si", 0.5, 0.1667, 0.1039], ["Si", 0.6667, 0.5, 0.1039], ["Si", 0.8333, 0.8333, 0.1039], ["Si", 0.6667, 1.0, 0.1039], ["Si", 0.8333, 0.3333, 0.1039], ["Si", 0.0, 0.6667, 0.1039], ["Si", 0.0, 0.1667, 0.1039], ["C", 0.1667, 0.6667, 0.117], ["C", 0.3333, 0.0, 0.117], ["C", 0.1667, 0.1667, 0.117], ["C", 0.3333, 0.5, 0.117], ["C", 0.5, 0.8333, 0.117], ["C", 0.5, 0.3333, 0.117], ["C", 0.6667, 0.6667, 0.117], ["C", 0.8333, 0.0, 0.117], ["C", 0.6667, 0.1667, 0.117], ["C", 0.8333, 0.5, 0.117], ["C", 0.0, 0.8333, 0.117], ["C", 0.0, 0.3333, 0.117], ["Si", 0.1667, 0.6667, 0.1559], ["Si", 0.3333, 0.0, 0.1559], ["Si", 0.1667, 0.1667, 0.1559], ["Si", 0.3333, 0.5, 0.1559], ["Si", 0.5, 0.8333, 0.1559], ["Si", 0.5, 0.3333, 0.1559], ["Si", 0.6667, 0.6667, 0.1559], ["Si", 0.8333, 0.0, 0.1559], ["Si", 0.6667, 0.1667, 0.1559], ["Si", 0.8333, 0.5, 0.1559], ["Si", 0.0, 0.8333, 0.1559], ["Si", 0.0, 0.3333, 0.1559], ["C", 1.0, 0.5, 0.1688], ["C", 0.1667, 0.8333, 0.1688], ["C", 0.0, 0.0, 0.1688], ["C", 0.1667, 0.3333, 0.1688], ["C", 0.3333, 0.6667, 0.1688], ["C", 0.3333, 0.1667, 0.1688], ["C", 0.5, 0.5, 0.1688], ["C", 0.6667, 0.8333, 0.1688], ["C", 0.5, 1.0, 0.1688], ["C", 0.6667, 0.3333, 0.1688], ["C", 0.8333, 0.6667, 0.1688], ["C", 0.8333, 0.1667, 0.1688], ["Si", 1.0, 0.5, 0.2079], ["Si", 0.1667, 0.8333, 0.2079], ["Si", 0.0, 0.0, 0.2079], ["Si", 0.1667, 0.3333, 0.2079], ["Si", 0.3333, 0.6667, 0.2079], ["Si", 0.3333, 0.1667, 0.2079], ["Si", 0.5, 0.5, 0.2079], ["Si", 0.6667, 0.8333, 0.2079], ["Si", 0.5, 1.0, 0.2079], ["Si", 0.6667, 0.3333, 0.2079], ["Si", 0.8333, 0.6667, 0.2079], ["Si", 0.8333, 0.1667, 0.2079], ["C", 0.1667, 0.6667, 0.2209], ["C", 0.3333, 0.0, 0.2209], ["C", 0.1667, 0.1667, 0.2209], ["C", 0.3333, 0.5, 0.2209], ["C", 0.5, 0.8333, 0.2209], ["C", 0.5, 0.3333, 0.2209], ["C", 0.6667, 0.6667, 0.2209], ["C", 0.8333, 0.0, 0.2209], ["C", 0.6667, 0.1667, 0.2209], ["C", 0.8333, 0.5, 0.2209], ["C", 0.0, 0.8333, 0.2209], ["C", 0.0, 0.3333, 0.2209], ["H", 0.1667, 0.6667, 0.243], ["H", 0.3333, 0.0, 0.243], ["H", 0.1667, 0.1667, 0.243], ["H", 0.3333, 0.5, 0.243], ["H", 0.5, 0.8333, 0.243], ["H", 0.5, 0.3333, 0.243], ["H", 0.6667, 0.6667, 0.243], ["H", 0.8333, 0.0, 0.243], ["H", 0.6667, 0.1667, 0.243], ["H", 0.8333, 0.5, 0.243], ["H", 0.0, 0.8333, 0.243], ["H", 0.0, 0.3333, 0.243], ["O", 0.8991, 0.3854, 0.6483], ["Zn", 0.565, 0.4559, 0.668], ["Zn", 0.6873, 0.479, 0.9504], ["Al", 0.9209, 0.7814, 0.8925], ["N", 0.1232, 0.011, 0.7461], ["O", 0.8084, 0.8282, 0.9108], ["N", 0.9653, 0.1703, 0.9128], ["O", 0.3885, 0.6449, 0.7975], ["Al", 0.1966, 0.5097, 0.7255], ["Al", 0.0084, 0.179, 0.6158], ["O", 0.9918, 0.4909, 0.5977], ["N", 0.0504, 0.9313, 0.87], ["N", 0.085, 0.1042, 0.818], ["O", 0.8388, 0.3464, 0.7012], ["Zn", 0.4146, 0.0192, 0.8234], ["Al", 0.3395, 0.4044, 0.6238], ["N", 0.926, 0.8025, 0.8076], ["O", 0.231, 0.7446, 0.653], ["N", 0.1651, 0.3388, 0.9652], ["Zn", 0.4911, 0.7003, 0.6201], ["N", 0.1863, 0.373, 0.7519], ["O", 0.6451, 0.3043, 0.9669], ["Zn", 0.6723, 0.0143, 0.6169], ["O", 0.6049, 0.2699, 0.7891], ["Zn", 0.3449, 0.4526, 0.779], ["Zn", 0.136, 0.8038, 0.6819], ["Al", 0.0276, 0.6442, 0.9424], ["N", 0.7601, 0.769, 0.7446], ["O", 0.6589, 0.8313, 0.9674], ["Al", 0.5593, 0.3941, 0.8038], ["N", 0.5604, 0.9813, 0.808], ["N", 0.9786, 0.4807, 0.8745], ["Al", 0.902, 0.511, 0.7214], ["O", 0.7946, 0.6052, 0.8795], ["Zn", 0.1035, 0.1787, 0.733], ["O", 0.2038, 0.2786, 0.8654], ["Al", 0.2396, 0.9662, 0.8743], ["N", 0.3795, 0.0592, 0.9026], ["O", 0.4746, 0.1679, 0.7389], ["O", 0.9892, 0.0139, 0.9655], ["O", 0.4872, 0.9747, 0.965], ["Zn", 0.7805, 0.4262, 0.6703], ["O", 0.1211, 0.9733, 0.6596], ["N", 0.327, 0.1848, 0.9628], ["Zn", 0.7758, 0.1359, 0.7205], ["N", 0.9547, 0.6862, 0.7029], ["Al", 0.5121, 0.8341, 0.9507], ["Zn", 0.7685, 0.7107, 0.7824], ["O", 0.3853, 0.554, 0.6471], ["Zn", 0.3597, 0.4436, 0.8854], ["O", 0.8358, 0.6703, 0.9664], ["Zn", 0.3915, 0.0806, 0.9419], ["O", 0.9943, 0.012, 0.6007], ["O", 0.6693, 0.8344, 0.5993], ["O", 0.5744, 0.5221, 0.7785], ["N", 0.7721, 0.2059, 0.7577], ["Al", 0.8422, 0.3445, 0.6146], ["Zn", 0.9558, 0.8368, 0.7306], ["Al", 0.999, 0.1776, 0.951], ["O", 0.4961, 0.9977, 0.5992], ["O", 0.5095, 0.3799, 0.8867], ["Zn", 0.6258, 0.7725, 0.8878], ["N", 0.8433, 0.1772, 0.6018], ["Zn", 0.0767, 0.0138, 0.7833], ["Zn", 0.9734, 0.2966, 0.6767], ["Zn", 0.4955, 0.2345, 0.6229], ["Zn", 0.9925, 0.2114, 0.8181], ["Al", 0.6246, 0.5176, 0.8628], ["Al", 0.3377, 0.3518, 0.9506], ["Al", 0.4157, 0.8609, 0.7198], ["Al", 0.9539, 0.9285, 0.837], ["O", 0.5147, 0.5058, 0.7028], ["O", 0.3191, 0.1587, 0.5993], ["N", 0.7799, 0.8244, 0.6613], ["Al", 0.3005, 0.1216, 0.666], ["O", 0.0384, 0.5127, 0.9662], ["O", 0.0441, 0.7459, 0.91], ["N", 0.1739, 0.3305, 0.6024], ["N", 0.1959, 0.8435, 0.6033], ["O", 0.8005, 0.9283, 0.8523], ["O", 0.0506, 0.5245, 0.7393], ["Al", 0.6427, 0.2807, 0.7519], ["O", 0.8398, 0.6736, 0.6005], ["O", 0.6012, 0.9431, 0.7071], ["O", 0.3798, 0.3528, 0.8133], ["N", 0.6721, 0.3266, 0.6025], ["O", 0.9406, 0.1197, 0.7066], ["N", 0.5687, 0.8753, 0.9141], ["Al", 0.2994, 0.0697, 0.7274], ["Al", 0.4952, 0.2126, 0.8794], ["Al", 0.6957, 0.1645, 0.7934], ["O", 0.2706, 0.8398, 0.8001], ["O", 0.8447, 0.1646, 0.9665], ["O", 0.2959, 0.92, 0.7099], ["Al", 0.1205, 0.655, 0.8895], ["Zn", 0.824, 0.3709, 0.8443], ["O", 0.2571, 0.8044, 0.8717], ["Zn", 0.803, 0.7901, 0.6233], ["O", 0.3528, 0.6706, 0.9654], ["Zn", 0.8089, 0.6888, 0.6808], ["N", 0.5192, 0.6125, 0.8638], ["O", 0.1691, 0.4225, 0.6922], ["Zn", 0.6408, 0.8472, 0.7418], ["O", 0.9989, 0.1699, 0.651], ["Zn", 0.083, 0.7802, 0.8034], ["O", 0.1404, 0.8007, 0.9644], ["Zn", 0.6276, 0.5593, 0.7357], ["O", 0.2769, 0.1694, 0.7], ["O", 0.162, 0.6026, 0.9212], ["Zn", 0.1458, 0.9777, 0.6184], ["O", 0.3129, 0.4516, 0.9234], ["N", 0.3599, 0.1171, 0.8489], ["Zn", 0.1295, 0.6505, 0.6183], ["Zn", 0.2879, 0.6172, 0.6712], ["Zn", 0.635, 0.8677, 0.6735], ["N", 0.8334, 0.2312, 0.821], ["Zn", 0.9586, 0.0081, 0.6741], ["O", 0.6875, 0.2829, 0.8798], ["Al", 0.369, 0.9013, 0.6287], ["O", 0.5255, 0.8809, 0.6426], ["O", 0.6678, 0.4492, 0.8335], ["O", 0.4019, 0.0576, 0.6481], ["Al", 0.4175, 0.8194, 0.7889], ["Zn", 0.7056, 0.0048, 0.8334], ["O", 0.7443, 0.4617, 0.7409], ["N", 0.387, 0.3065, 0.6504], ["Zn", 0.8288, 0.8319, 0.9496], ["O", 0.3311, 0.6769, 0.7109], ["Al", 0.8143, 0.4567, 0.8938], ["Al", 0.2622, 0.2146, 0.8364], ["Zn", 0.7645, 0.0295, 0.9138], ["Zn", 0.433, 0.9145, 0.8981], ["Zn", 0.9952, 0.3342, 0.8927], ["Al", 0.2088, 0.5134, 0.946], ["O", 0.468, 0.8512, 0.7542], ["O", 0.4886, 0.5046, 0.6003], ["O", 0.8466, 0.5002, 0.9282], ["O", 0.5056, 0.4918, 0.9659], ["Zn", 0.057, 0.1048, 0.886], ["Zn", 0.9825, 0.3325, 0.7599], ["Zn", 0.4529, 0.6289, 0.8306], ["Zn", 0.3193, 0.3685, 0.6894], ["O", 0.3236, 0.6735, 0.5992]]}, "definitions": "The barrier for holes is the channel's valence edge less the insulator's, and that for electrons is the insulator's conduction edge less the channel's. By our own rule, the glass's valence edge passes over one filled level for every 20 anions, which in oxides usually puts it 0.2 to 0.7 eV under the highest, and with nitrogen can put it further. Its conduction edge passes over up to as many empty levels that are spread over fewer than ten atoms.", "run_times": ["r²SCAN and HSE06 on the channel's crystal (8 atoms): 8 s on 16 vCPUs (Intel Xeon).", "melt, quench and vibrations of the glass with PET-MAD, 6 runs (143 atoms): 1,953 to 4,898 s each on 4 vCPUs (AMD EPYC, Intel Xeon).", "r²SCAN relaxation of the glass in the DFT code, 6 runs (143 atoms): 219 to 388 s each on 16 vCPUs (AMD EPYC, Intel Xeon).", "levels of the glass in the DFT code, once with HSE06 and twice with dielectric-dependent PBE0, 6 runs (143 atoms): 472 to 660 s each on 16 vCPUs (AMD EPYC).", "melt and quench of the insulator on the channel with PET-MAD, 10 runs (311 atoms): 677 to 2,107 s each on 16 vCPUs (AMD EPYC, Intel Xeon).", "r²SCAN relaxation of the stack in the DFT code, 10 runs (407 atoms): 187 to 512 s each on 16 vCPUs (AMD EPYC)."]}